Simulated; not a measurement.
{"formula": "Cs2LiPa2Se6", "space_group": "C2/m", "property": "orbital make-up of the electronic states", "method": {"name": "r²SCAN+rVV10, with Löwdin's projections of the states", "program": "our DFT code", "known_error": "In our tests on 61 crystals, our DFT code and VASP agreed within 0.05 eV on a centre and 1 point on a share nine times in ten, but another choice of orbitals often changes a share by 10 to 60% of itself, and typically moves a centre by 0.1 eV, or by 0.3 for an early metal's d and 0.7 for a metal's p."}, "notes": ["Our DFT code projects the states on free atoms' orbitals, made orthogonal by Löwdin's method, and our own script averages over energy, so counts and shares are approximate.", "A shell's centre is the mean energy of the middle 80% of its filled states, over all its element's atoms, and its marks are the means around their 10% and 90% points. Its count includes its share of the bonds, so a formally empty shell has one too.", "Energies are from the valence-band top, and states are counted down to −12 eV, or −17 for Cs 5p, Pa 6d and Se 4p. A shell may have gaps between its marks, so its centre is a mean and needn't be a level. Weight in a distant band can pull a mark far out, and the centre too.", "In reality the 5f states of Pa are much changed by spin–orbit coupling and by correlation, which are left out, so their figures are only a rough guide.", "The shares of the highest filled and the lowest empty state are means over any states that are degenerate with them. Those within 0.3 eV can differ, since a flatter band nearby can outweigh that state.", "The rest of the states lies in shells that aren't named, such as most elements' outer s, or in no orbital, as between the atoms. Most metals' empty p shells aren't projected on, so their neighbours' counts and shares take in part of that weight.", "The empty d shell of Cs isn't projected on, so the other atoms' shares take in part of that weight.", "The d shell of Pa is wide enough to take in part of the neighbours' states, so its weight in the filled states can be too high.", "These states are calculated without spin–orbit coupling, which would split Cs 5p and Se 4p.", "The remaining notes are on the crystal's structure and ground state.", "Few compounds of Pa have been made, so a missing competing phase is likelier than usual.", "A partly filled 5f shell has several states in r²SCAN, and a calculation can end in one that is up to 0.1 eV per atom above the lowest, with another gap and another ranking of the magnetic orders.", "r²SCAN puts the filled 5f levels of protactinium too high and the empty ones too low, so the real gap may be much wider than r²SCAN's.", "The ground state's two gaps alone don't show whether spin–orbit coupling has inverted the bands.", "With spin–orbit coupling a gap in r²SCAN+rVV10 is usually too narrow, unless the bands are inverted, so it needn't be nearer the real one than the gap without.", "r²SCAN+rVV10 can choose the wrong magnetic order, or give one to a crystal that really has none."], "caution": "The crystal's structure or ground state is in some doubt; see the notes after the results.", "structure": {"cell": {"a": 7.233, "b": 12.336, "c": 8.721, "beta": 104.4}, "sites": [["Cs", "4g", 0, 0.1627, 0], ["Li", "2c", 0, 0, 0.5], ["Pa", "4h", 0, 0.3367, 0.5], ["Se", "4i", 0.2901, 0, 0.311], ["Se", "8j", 0.229, 0.173, 0.6807]], "relaxed_in": "r²SCAN+rVV10", "starting_structure": "a calculated one from the Alexandria database"}, "values": {"filled_shells": {"Cs 5p": {"electrons_per_atom": 6.0, "centre_eV": -9.48, "lower_mark_eV": -9.9, "upper_mark_eV": -9.3}, "Pa 6d": {"electrons_per_atom": 2.6, "centre_eV": null, "lower_mark_eV": null, "upper_mark_eV": -2.5}, "Pa 5f": {"electrons_per_atom": 1.7, "centre_eV": -1.75, "lower_mark_eV": -3.0, "upper_mark_eV": 0.0}, "Se 4p": {"electrons_per_atom": 4.6, "centre_eV": -2.83, "lower_mark_eV": -4.0, "upper_mark_eV": -1.9}}, "shares_within_0.3_eV_of_the_valence_band_top_percent": {"Pa 5f": 87, "Pa 6d": 7, "Se 4p": 3, "the rest": 3}, "shares_within_0.3_eV_of_the_conduction_band_bottom_percent": {"Pa 5f": 91, "Pa 6d": 4, "Se 4p": 3, "the rest": 2}, "shares_of_the_highest_filled_state_percent": {"Pa 5f": 89, "Pa 6d": 5, "Se 4p": 4, "the rest": 2}, "shares_of_the_lowest_empty_state_percent": {"Pa 5f": 88, "Pa 6d": 6, "Se 4p": 4, "the rest": 2}, "other_spins_edge_below_the_valence_band_top_eV": 1.68, "other_spins_edge_above_the_conduction_band_bottom_eV": 0.26, "top_and_bottom_have_opposite_spins": false}, "ground_state": {"method": "r²SCAN+rVV10", "program": "our DFT code", "energy_above_hull_meV_per_atom": 49, "magnetic_order": "ferromagnetic", "kind_of_order_is_decided_in_this_method": false}, "notes_on_the_results": {"notes": ["Part of Pa 6d lies far down, among the s bands, which pull its lower mark down to −13.0 eV, and can pull its centre too, which comes out at −4.68 eV, so neither is given as a value.", "The highest energy at which Cs 5p holds most of the states is −9.21 eV, and the next band begins 4.70 eV above that.", "The remaining notes are on the crystal's structure and ground state.", "The ground state's moments on protactinium are the spins alone, without the orbital moments that spin–orbit coupling brings. The real moments on protactinium, and their order, may be quite different, or they may vanish.", "The magnetic order is undecided, since the lowest states are too close to rank with confidence."]}, "run_times": {"this_property": ["Our DFT code, r²SCAN+rVV10 single point with density of states (11 atoms, 100 k-points, 567-point k-mesh for the density of states, spin-polarised): 2.0 min on 16 vCPUs (Intel Xeon)."]}}